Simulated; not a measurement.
{"formula": "VO(SeO3)", "space_group": "P2_1/c", "property": "magnetic ordering temperature, exchange couplings and magnons", "method": {"name": "r²SCAN+U (U = 1 eV on V) fit to collinear orders' energies, with a classical Monte Carlo", "program": "The DFT code and UppASD 6.0.2", "known_error": "On oxides and fluorides with a U it was mostly too low, and came within a quarter of the measured ordering temperature for 7 of 9 in our first test but only 1 of 11 in a second, where it gave 0.1 to 2 times the measured one, and it was far too high for a ferromagnetic iodide."}, "notes": ["These values belong to the calculated collinear order, which may well not be the real one, and another order would have others.", "The couplings are from the energies of collinear orders, with the relaxed crystal held. 21 runs were made, in cells of up to 48 atoms. The k-meshes have 16 to 36 points.", "The model leaves out anisotropy, which can hold a collinear order against a small gain.", "The Curie–Weiss temperature is much rougher than an ordering temperature, and can have the wrong sign where couplings compete.", "A coupling's neighbours are the number of such pairs that an atom of its first site has, on average.", "With the same couplings, quantum spins S would have mean-field and Curie–Weiss temperatures (S + 1)/S times as large as these classical ones.", "With a U the couplings and magnons may still be too strong. Classical spins order too low, which can hide that in the temperature.", "The remaining notes are on the crystal's structure and ground state.", "r²SCAN+U can choose the wrong magnetic order, or give one to a crystal that really has none.", "A U can give moments to a compound with one d electron that really has none, as it does the metal SrVO₃, and VO₂, whose ions really pair."], "caution": "The crystal's structure or ground state is in some doubt; see the notes after the results.", "structure": {"cell": {"a": 3.958, "b": 9.815, "c": 8.063, "beta": 98.71}, "sites": [["V", "4e", 0.0284, 0.0039, 0.3051], ["Se", "4e", 0.1896, 0.7095, 0.5309], ["O", "4e", 0.0169, 0.1293, 0.5035], ["O", "4e", 0.1113, 0.1154, 0.8944], ["O", "4e", 0.1253, 0.6646, 0.3258], ["O", "4e", 0.4355, 0.5063, 0.805]], "relaxed_in": "r²SCAN+U (U = 1 eV on V)", "starting_structure": "a calculated one from the Materials Project"}, "values": {"curie_temperature_K": null, "mean_field_temperature_K": null, "curie_weiss_temperature_K": 7.4, "model_keeps_the_order": false, "magnon_bandwidth_meV": null, "mean_spins_with_what_they_induce_μB": {"V": 1.0}, "chief_couplings": [{"pair": "V–V", "distance_Å": 3.19, "neighbours": 1, "J_meV": 2.0}, {"pair": "V–V", "distance_Å": 3.96, "neighbours": 2, "J_meV": 0.17}, {"pair": "V–V", "distance_Å": 4.5, "neighbours": 1, "J_meV": -0.08}, {"pair": "V–V", "distance_Å": 4.89, "neighbours": 1, "J_meV": -0.92}, {"pair": "V–V", "distance_Å": 4.99, "neighbours": 2, "J_meV": 0.27}, {"pair": "V–V", "distance_Å": 5.96, "neighbours": 1, "J_meV": -0.07}, {"pair": "V–V", "distance_Å": 6.29, "neighbours": 2, "J_meV": 0.03}, {"pair": "V–V", "distance_Å": 6.31, "neighbours": 2, "J_meV": 0.03}, {"pair": "V–V", "distance_Å": 6.41, "neighbours": 2, "J_meV": -0.03}, {"pair": "V–V", "distance_Å": 7.1, "neighbours": 2, "J_meV": 0.01}]}, "ground_state": {"method": "r²SCAN+U", "program": "dft", "energy_above_hull_meV_per_atom": 8, "magnetic_order": "ferromagnetic", "kind_of_order_is_decided_in_this_method": false}, "notes_on_the_results": {"notes": ["They are fitted to E = −Σ J e·e over pairs of unit vectors, so a positive J favours parallel spins. There are 11 couplings, out to 7.2 Å, which take in those of longer bonds. Of the couplings, 1 is too small to tell from none, and taken as none. The fit has no separate term for 3 bonds within that reach. The fit misses the energies by 0.00 meV per spin, where those energies span 3.3 meV per spin. One of the orders lies 0.66 meV per spin below the calculated order.", "All of one atom's couplings add up to: V +1.92 meV.", "Cooled in UppASD, the model ends in a spiral with a period of about 15 Å, 0.70 meV per spin below this order. That gain is 42.1% of the cooled state's energy. In that state the V–V pairs at 4.89 Å that are parallel in this order have a mean cosine of −0.98, and the V–V pairs at 4.99 Å that are parallel in this order have a mean cosine of +0.22.", "In a classical Monte Carlo (UppASD) the cooled state orders at 4.1 K, against 13 K in mean field. Since that state isn't the collinear order that was calculated, neither of its temperatures is given as a value.", "The remaining notes are on the crystal's structure and ground state.", "The magnetic order is undecided, since the lowest states are too close to rank with confidence.", "The gap depends on the order: in r²SCAN+U and on the same k-points, another state, with opposed spins and no net moment, has a gap that is 0.18 eV wider."]}, "run_times": {"this_property": ["r²SCAN+U single point, 21 runs (spin-polarised): from 9 s (24 atoms, 36 k-points) to 25 s (48 atoms, 20 k-points) on 16 vCPUs (AMD EPYC), summing to 5.9 min.", "UppASD, classical Heisenberg Monte Carlo temperature scan with the model's ground state (4 spins and 32 couplings per cell, supercells of some thousands of spins): 60 s on 16 vCPUs (AMD EPYC).", "Together these used 1.8 vCPU-hours."]}}